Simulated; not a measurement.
{"formula": "C13H14O3S", "space_group": "P-1", "property": "electric field gradients and quadrupole couplings", "method": {"name": "r²SCAN+rVV10", "program": "dft", "known_error": "In our tests on 74 crystals, 83 quadrupole couplings of various elements lay typically 10% from the measured ones, and within 25% four times in five, though small ones can be far off."}, "notes": ["The gradients are for atoms at rest. Vzz is the tensor's principal value of largest size. A coupling is the size of eQVzz/h, for the isotope's tabulated quadrupole moment Q (Stone, IAEA, INDC(NDS)-0833, 2021). A site's number counts its element's sites in the structure's order.", "Our tests had no ²H. Where water or a CH₃, NH₃ or NH₄ group turns, a measured coupling is an average, and can be far smaller.", "The remaining notes are on the crystal's structure and ground state.", "In a crystal of molecules, the gap in r²SCAN+rVV10 was typically 35 to 45% narrower than by G₀W₀ in our tests."], "caution": "Some of these results are doubtful; see the notes after them.", "structure": {"cell": {"a": 5.014, "b": 7.822, "c": 14.866, "alpha": 95.84, "beta": 92.88, "gamma": 89.74}, "sites": [["C", "2i", 0.0313, 0.0707, 0.1565], ["C", "2i", 0.0398, 0.8821, 0.7574], ["C", "2i", 0.1191, 0.3041, 0.0573], ["C", "2i", 0.1749, 0.5591, 0.6925], ["C", "2i", 0.2236, 0.1477, 0.1001], ["C", "2i", 0.2419, 0.8284, 0.4065], ["C", "2i", 0.2466, 0.9985, 0.7393], ["C", "2i", 0.2842, 0.1106, 0.8182], ["C", "2i", 0.3469, 0.6847, 0.4611], ["C", "2i", 0.3778, 0.7418, 0.2468], ["C", "2i", 0.4019, 0.0169, 0.6657], ["C", "2i", 0.4087, 0.8526, 0.3274], ["C", "2i", 0.4703, 0.242, 0.8277], ["H", "2i", 0.0357, 0.8009, 0.3821], ["H", "2i", 0.131, 0.4511, 0.6417], ["H", "2i", 0.1942, 0.5794, 0.9804], ["H", "2i", 0.1895, 0.5143, 0.7595], ["H", "2i", 0.2172, 0.6668, 0.5163], ["H", "2i", 0.2355, 0.9496, 0.4503], ["H", "2i", 0.2298, 0.6401, 0.2424], ["H", "2i", 0.2799, 0.0539, 0.0446], ["H", "2i", 0.3634, 0.6173, 0.6786], ["H", "2i", 0.3567, 0.563, 0.4182], ["H", "2i", 0.4062, 0.187, 0.1396], ["H", "2i", 0.3758, 0.9299, 0.6043], ["H", "2i", 0.4515, 0.2868, 0.5098], ["H", "2i", 0.496, 0.3278, 0.8895], ["O", "2i", 0.114, 0.0684, 0.8822], ["O", "2i", 0.142, 0.6845, 0.9499], ["O", "2i", 0.2719, 0.4088, 0.0315], ["S", "2i", 0.0952, 0.287, 0.316]], "relaxed_in": "r²SCAN+rVV10", "starting_structure": "a measured one from the Crystallography Open Database"}, "values": {"sites": {"C1": {"Vzz_1e21_V_per_m2": -3.13, "asymmetry": 0.85}, "C2": {"Vzz_1e21_V_per_m2": -1.24, "asymmetry": 0.89}, "C3": {"Vzz_1e21_V_per_m2": 4.02, "asymmetry": 0.72}, "C4": {"Vzz_1e21_V_per_m2": 2.68, "asymmetry": 0.13}, "C5": {"Vzz_1e21_V_per_m2": 1.17, "asymmetry": 0.93}, "C6": {"Vzz_1e21_V_per_m2": -0.7, "asymmetry": 0.64}, "C7": {"Vzz_1e21_V_per_m2": 2.17, "asymmetry": 0.42}, "C8": {"Vzz_1e21_V_per_m2": -3.53, "asymmetry": 0.79}, "C9": {"Vzz_1e21_V_per_m2": 0.65, "asymmetry": 0.22}, "C10": {"Vzz_1e21_V_per_m2": 2.33, "asymmetry": 0.1}, "C11": {"Vzz_1e21_V_per_m2": 2.26, "asymmetry": 0.19}, "C12": {"Vzz_1e21_V_per_m2": 2.74, "asymmetry": 0.19}, "C13": {"Vzz_1e21_V_per_m2": 2.41, "asymmetry": 0.27}, "H1": {"Vzz_1e21_V_per_m2": 2.74, "asymmetry": 0.02, "isotope": "2H", "quadrupole_coupling_size_MHz": 0.189, "highest_NQR_line_MHz": 0.143}, "H2": {"Vzz_1e21_V_per_m2": 2.84, "asymmetry": 0.03, "isotope": "2H", "quadrupole_coupling_size_MHz": 0.196, "highest_NQR_line_MHz": 0.149}, "H3": {"Vzz_1e21_V_per_m2": 2.51, "asymmetry": 0.12, "isotope": "2H", "quadrupole_coupling_size_MHz": 0.173, "highest_NQR_line_MHz": 0.135}, "H4": {"Vzz_1e21_V_per_m2": 2.81, "asymmetry": 0.03, "isotope": "2H", "quadrupole_coupling_size_MHz": 0.194, "highest_NQR_line_MHz": 0.147}, "H5": {"Vzz_1e21_V_per_m2": 2.77, "asymmetry": 0.02, "isotope": "2H", "quadrupole_coupling_size_MHz": 0.191, "highest_NQR_line_MHz": 0.144}, "H6": {"Vzz_1e21_V_per_m2": 2.72, "asymmetry": 0.03, "isotope": "2H", "quadrupole_coupling_size_MHz": 0.188, "highest_NQR_line_MHz": 0.142}, "H7": {"Vzz_1e21_V_per_m2": 2.89, "asymmetry": 0.08, "isotope": "2H", "quadrupole_coupling_size_MHz": 0.2, "highest_NQR_line_MHz": 0.154}, "H8": {"Vzz_1e21_V_per_m2": 2.7, "asymmetry": 0.04, "isotope": "2H", "quadrupole_coupling_size_MHz": 0.187, "highest_NQR_line_MHz": 0.142}, "H9": {"Vzz_1e21_V_per_m2": 2.76, "asymmetry": 0.03, "isotope": "2H", "quadrupole_coupling_size_MHz": 0.191, "highest_NQR_line_MHz": 0.145}, "H10": {"Vzz_1e21_V_per_m2": 2.81, "asymmetry": 0.02, "isotope": "2H", "quadrupole_coupling_size_MHz": 0.194, "highest_NQR_line_MHz": 0.146}, "H11": {"Vzz_1e21_V_per_m2": 2.73, "asymmetry": 0.04, "isotope": "2H", "quadrupole_coupling_size_MHz": 0.188, "highest_NQR_line_MHz": 0.143}, "H12": {"Vzz_1e21_V_per_m2": 2.89, "asymmetry": 0.07, "isotope": "2H", "quadrupole_coupling_size_MHz": 0.2, "highest_NQR_line_MHz": 0.153}, "H13": {"Vzz_1e21_V_per_m2": 2.76, "asymmetry": 0.02, "isotope": "2H", "quadrupole_coupling_size_MHz": 0.191, "highest_NQR_line_MHz": 0.144}, "H14": {"Vzz_1e21_V_per_m2": 2.85, "asymmetry": 0.05, "isotope": "2H", "quadrupole_coupling_size_MHz": 0.197, "highest_NQR_line_MHz": 0.151}, "O1": {"Vzz_1e21_V_per_m2": 14.2, "asymmetry": 0.38, "Vzz_axis": "at 36° to its shortest bond (to C)", "isotope": "17O", "quadrupole_coupling_size_MHz": 8.82, "highest_NQR_line_MHz": 2.58}, "O2": {"Vzz_1e21_V_per_m2": 12.2, "asymmetry": 0.14, "Vzz_axis": "at 45° to the line to its nearest atom, an H", "isotope": "17O", "quadrupole_coupling_size_MHz": 7.58, "highest_NQR_line_MHz": 2.26}, "O3": {"Vzz_1e21_V_per_m2": -13.4, "asymmetry": 0.31, "Vzz_axis": "at 87° to its shortest bond (to C)", "isotope": "17O", "quadrupole_coupling_size_MHz": 8.28, "highest_NQR_line_MHz": 2.44}, "S": {"Vzz_1e21_V_per_m2": -27.0, "asymmetry": 0.62, "isotope": "33S", "quadrupole_coupling_size_MHz": 45.3, "highest_NQR_line_MHz": 24.1}}}, "ground_state": {"method": "r²SCAN+rVV10", "program": "dft", "energy_above_hull_meV_per_atom": 157, "magnetic_order": "none"}, "notes_on_the_results": {"notes": ["By Löwdin's projections, O1's p orbital along the axis of Vzz holds 1.28 electrons, and the two across it 1.68 each on average; O2's p orbital along the axis of Vzz holds 1.36 electrons, and the two across it 1.73 each on average; O3's p orbital along the axis of Vzz holds 1.81 electrons, and the two across it 1.49 each on average. These counts move charge from anions to cations, so they compare only between sites with like neighbours, and to about 0.03 electron. In our tests such counts followed large changes of a gradient, but not always those of about 10%.", "Where the asymmetry is near 1, Vzz's sign and axis say little.", "The remaining notes are on the crystal's structure and ground state.", "Its volume ends 6% smaller than in the measured structure from which it began. The calculation leaves out thermal and zero-point expansion."]}, "run_times": {"this_property": ["r²SCAN+rVV10 single point with electric field gradients (62 atoms, 72 k-points): 15 s on 16 vCPUs (AMD EPYC).", "r²SCAN+rVV10 single point (62 atoms, 72 k-points): 39 s on 16 vCPUs (AMD EPYC).", "Together these used 14 vCPU-minutes."]}}